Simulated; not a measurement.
{"formula": "TaAu3", "space_group": "Pmmn", "property": "Mössbauer parameters", "of": {"nucleus": "197Au"}, "method": {"name": "r²SCAN", "program": "dft", "known_error": "Those of linear gold(I) were 11 to 38% too small, and those of square-planar gold(III) up to 1.9 mm/s off, most of all where the measured one is near zero."}, "notes": ["Spin–orbit coupling is left out, which can move the gradients at and beside Ta and Au. In our tests it moved some heavy elements' by next to nothing, and Bi's in Bi₂Se₃ by over half.", "Where the asymmetry is near 1, the signs and Vzz's axis say little.", "The line was fitted to shifts from −1.47 to +2.45 mm/s, so one outside that range may be further off."], "caution": "The crystal's structure or ground state is in some doubt; see the notes after the results.", "values": {"sites": {"Au1": {"isomer_shift_mm_per_s": null, "quadrupole_splitting_mm_per_s": -1.79, "Vzz_1e21_V_per_m2": -16.8, "asymmetry": 0.23, "Vzz_axis": "along b (towards a neighbouring Ta)"}, "Au2": {"isomer_shift_mm_per_s": null, "quadrupole_splitting_mm_per_s": -0.55, "Vzz_1e21_V_per_m2": -4.57, "asymmetry": 0.94, "Vzz_axis": "along a"}}}, "structure": {"origin_choice": 2, "cell": {"a": 4.719, "b": 6.083, "c": 4.804}, "sites": [["Ta", "2a", 0.25, 0.25, 0.1756], ["Au", "2b", 0.25, 0.75, 0.1521], ["Au", "4e", 0.25, 0.0017, 0.6696]], "relaxed_in": "r²SCAN", "starting_structure": "a calculated one from the Alexandria database"}, "ground_state": {"method": "r²SCAN", "program": "dft", "energy_above_hull_meV_per_atom": 60, "magnetic_order": "none"}, "notes_on_the_results": {"notes": ["The parameters are for atoms at rest. Velocities are for the γ ray of 77.3 keV. The splitting has the sign of eQVzz, for the ground level's tabulated quadrupole moment Q of +547 mb (Stone, IAEA, INDC(NDS)-0833, 2021). A site's number counts its element's sites in the structure's order.", "At Au1 the isomer shift comes out as +1.85 mm/s.", "At Au2 the isomer shift comes out as +2.90 mm/s.", "By Löwdin's projections in the DFT code, Au1's d orbitals hold 9.59 electrons, and dxy + dx²−y² − (dxz + dyz)/2 − dz² is −0.03, with z along the axis of Vzz; Au2's d orbitals hold 9.58 electrons, and dxy + dx²−y² − (dxz + dyz)/2 − dz² is 0.00, with z along the axis of Vzz. These counts move charge from anions to cations, so they compare only between sites with like neighbours, and to about 0.03 electron. A positive imbalance makes Vzz more positive, but uneven p orbitals, which aren't counted, often outweigh it.", "The isomer shift is against a source in Pt, from the density at the nucleus by a straight line that is fitted to the measured shifts of 12 sites. It misses those by nearly a fifth of their range, so the shift isn't given as a value.", "The remaining notes are on the crystal's structure and ground state.", "Another structure of this formula, one from Alexandria in space group P4/mmm, lies 58 meV per atom below the crystal."]}, "run_times": {"this_property": ["r²SCAN single point with electric field gradients (8 atoms, 2,860 k-points): 70 s on 4 vCPUs (Intel Xeon).", "r²SCAN single point with electric field gradients on a coarser k-mesh as a check (8 atoms, 1,386 k-points): 2.0 min on 4 vCPUs (Intel Xeon).", "r²SCAN single point (8 atoms, 630 k-points): 51 s on 4 vCPUs (Intel Xeon).", "Together these used 16 vCPU-minutes."]}}